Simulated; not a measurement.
{"material": "amorphous SiO₂/largely crystalline HfO₂ with an oxide layer of 50% Mo and 50% Yb", "family": "dipole layers between amorphous silica and largely crystalline hafnia", "design": {"dopant": "Yb", "codopant": "Mo", "share": 50}, "added_cations_1e14_per_cm2": {"Mo": 3.63, "Yb": 3.63}, "method": "Learned potentials made this structure. NEP89 quenched the two films, and PET-MAD relaxed them, and then, with every mass set to 25 u, melted the middle of the stack at 5000 K, held it at 3200 K for 4.5 ps, cooled it to 1400 K in 9 ps and then to 100 K, and relaxed it. r²SCAN in VASP at 420 eV (PAW, Γ point, dipole correction) then relaxed it for up to 12 steps, towards 0.12 eV/Å. Atoms tagged 0 stayed where the potentials put them, and those tagged 2 moved as one body. A threshold shift is the vacuum step of a blank, which is the same stack with a layer of HfO₂, less this stack's. The learned potential is poor for open 4f shells, so it melted Lu in place of Yb, and only the DFT relaxation tells the two apart. There Yb is trivalent, with its 4f electrons held in the core, so their levels are left out of the gap. Our DFT code has no PAW file of Eu, Gd or Yb with 4f in the core, so VASP calculated these cells. The undoped ones are our DFT code's.", "check_against_measurements": "This method missed its check: for six elements, differences between mean shifts were 0.32 V off, where 0.25 was allowed and predicting no change gives 0.44. That supports a large change's direction, and not its size. The other quantities are unchecked. No measured shift was compared for Mo. No measured shift was compared for Yb.", "limits": "There is no silicon channel, gate metal or fixed charge, and the layer was put at the interface by hand. The potentials have no explicit long-range electrostatics. PET-MAD's energies favour large dipoles more than r²SCAN's do, so it probably exaggerates differences between layers. The slab's free faces can set its gap. The melt's height is fixed by an assumed volume for each oxide, which the added thickness mostly repeats.", "note": "This is one small glass. Its step scatters from glass to glass by 0.6 to 1.2 V, depending on the layer, so only the mean of many is a prediction. A state's shares are of its weight inside VASP's PAW spheres, and another division would give other shares.", "zero_of_the_shifts": "The blank only adds HfO₂ to HfO₂, which should shift nothing, yet its vacuum step lies 0.26 ± 0.05 V from that of the stack with no layer, for an unknown cause. So the zero of these shifts is unsure by about that much, and those from the blank were mostly more negative than the measured ones. This layer's mean shift is negative from the blank and positive from the stack with no layer, so the calculation doesn't show which way it moves a threshold.", "threshold_shift_of_all_cells_V": {"mean": -0.118, "standard_error": 0.078, "cells": 128, "mean_from_the_stack_with_no_layer": 0.147}, "r2SCAN": {"vacuum_step_hafnia_less_silica_eV": -1.377, "slab_gap_eV": 2.675, "highest_filled_state_shares": {"O": 0.92, "Si": 0.0, "Hf": 0.05, "Yb": 0.03, "Mo": 0.01}, "lowest_empty_state_shares": {"O": 0.24, "Si": 0.0, "Hf": 0.01, "Yb": 0.06, "Mo": 0.7}, "threshold_shift_V": -0.123, "largest_force_left_eV_per_angstrom": 0.184, "dopants": {"Mo": {"effective_coordination_number": 4.2, "oxygen_bond_angstrom": 1.794, "share_of_its_oxygens_on_Si": 0.18, "share_of_its_oxygens_on_Hf": 0.35}, "Yb": {"effective_coordination_number": 5.45, "oxygen_bond_angstrom": 2.187, "share_of_its_oxygens_on_Si": 0.26, "share_of_its_oxygens_on_Hf": 0.52}}, "Si_O_Si_bridges": 44, "oxygens_on_one_Si": 8, "O_O_bonds": 0}, "structure_from_the_learned_potentials": {"cell_angstrom": [10.5, 10.5, 30.0], "elements": "O Si O O O O Si O O O Si O O O Si O O Si O Si O Si O O O Si O Si Si O Si Si O O O O Si O O O O O Si O O O O O Si Si Si Si O O O O O O O O Si O O Si Si Si O O Si O Si O O Hf O Hf Hf Hf Hf O Hf O Hf Hf O O Hf O Hf O Hf O Hf O O Hf O O O Hf O Hf O O O O O O O O O O Hf O O O O O O O O O O O Hf Hf Hf O Hf O O Hf O O O O Hf O Hf O Hf O O O O O O Yb O Mo O O Yb O Mo Yb O O Mo Yb O O O O O O O O Mo O", "tags": "01010000100110100100010101110100001000111101111011010101101111101001001111221122122112121211222211111221222112212122211112221221111212111222212111111111111111111111111111", "positions_angstrom": [[2.121, 7.28, 5.25], [6.016, 8.354, 9.936], [10.264, 1.556, 7.985], [4.573, 1.213, 14.336], [2.691, 8.242, 7.74], [8.355, 8.876, 6.805], [4.831, 10.38, 6.134], [0.05, 10.174, 6.024], [6.948, 9.589, 13.62], [6.27, 8.581, 8.373], [0.687, 0.964, 6.762], [0.141, 7.498, 12.137], [1.602, 2.606, 9.87], [10.127, 7.461, 5.621], [1.556, 7.697, 11.426], [0.096, 8.623, 8.037], [5.405, 4.219, 6.4], [5.641, 5.492, 10.166], [1.073, 3.748, 7.59], [0.381, 2.865, 8.744], [3.674, 9.359, 5.556], [9.494, 3.617, 11.309], [3.021, 3.514, 5.727], [6.466, 6.85, 10.36], [0.8, 4.905, 5.266], [3.773, 0.395, 15.528], [5.508, 2.284, 12.148], [4.3, 1.387, 12.739], [0.868, 6.426, 5.834], [6.491, 4.216, 10.626], [1.425, 3.586, 6.015], [3.498, 0.993, 8.356], [4.831, 1.484, 5.66], [4.603, 10.494, 7.726], [4.429, 8.637, 10.179], [6.742, 6.724, 6.643], [9.913, 8.779, 6.575], [4.023, 2.496, 7.959], [3.357, 0.576, 9.89], [2.156, 4.424, 11.852], [6.877, 9.169, 11.042], [9.389, 5.18, 11.731], [6.857, 8.356, 6.887], [1.466, 7.185, 9.889], [4.264, 5.446, 10.956], [9.717, 3.534, 9.678], [8.128, 7.382, 12.668], [1.055, 6.288, 7.453], [3.357, 5.408, 12.269], [9.481, 6.495, 12.712], [1.317, 7.613, 8.343], [6.861, 8.372, 12.494], [0.813, 2.128, 5.612], [9.774, 6.011, 14.212], [2.126, 0.716, 7.504], [4.33, 10.382, 12.158], [2.834, 1.993, 12.309], [6.137, 9.443, 5.891], [8.176, 2.816, 11.829], [5.489, 7.662, 12.831], [3.554, 9.799, 10.868], [0.224, 2.819, 12.03], [4.107, 5.218, 13.67], [5.452, 5.758, 7.013], [6.68, 3.382, 11.993], [3.242, 7.932, 6.222], [4.287, 6.706, 6.407], [2.111, 9.223, 11.344], [4.372, 2.923, 6.416], [5.309, 5.519, 8.62], [1.752, 2.902, 11.485], [5.48, 6.34, 15.565], [4.245, 9.909, 21.056], [6.081, 3.208, 20.503], [2.508, 3.429, 22.729], [4.258, 4.844, 23.215], [4.405, 5.868, 19.355], [9.744, 8.489, 20.739], [4.258, 10.091, 23.228], [6.012, 5.956, 22.934], [5.819, 8.61, 20.646], [9.507, 3.426, 22.733], [0.758, 4.841, 23.215], [0.538, 5.865, 19.608], [4.583, 0.679, 16.932], [2.508, 0.704, 22.932], [2.538, 3.283, 20.545], [4.257, 8.717, 24.7], [7.756, 5.728, 18.972], [7.754, 3.468, 24.687], [4.192, 0.639, 19.135], [3.56, 9.37, 15.197], [9.509, 2.175, 24.316], [2.507, 8.677, 22.745], [4.254, 3.472, 24.685], [0.759, 10.089, 23.228], [0.281, 0.616, 17.215], [1.311, 7.623, 18.933], [9.088, 6.812, 19.953], [0.855, 0.72, 19.331], [0.721, 9.934, 21.02], [7.76, 4.841, 23.218], [0.757, 6.275, 24.745], [6.328, 7.081, 19.396], [4.258, 1.032, 24.745], [6.005, 3.431, 22.731], [6.005, 8.679, 22.745], [9.533, 9.557, 18.991], [7.723, 4.58, 20.912], [0.758, 1.031, 24.746], [0.761, 3.47, 24.685], [0.746, 7.198, 21.206], [2.508, 7.422, 24.324], [0.811, 2.101, 20.815], [7.763, 6.275, 24.748], [9.508, 0.698, 22.937], [6.01, 0.704, 22.934], [0.647, 4.504, 21.094], [9.163, 9.334, 15.106], [7.691, 1.96, 20.887], [9.473, 4.473, 18.934], [9.509, 5.954, 22.93], [9.506, 8.675, 22.743], [4.258, 6.276, 24.744], [7.788, 0.478, 19.346], [7.756, 10.089, 23.23], [6.008, 2.179, 24.315], [2.437, 2.015, 18.896], [9.452, 3.131, 20.587], [7.785, 9.543, 20.993], [2.5, 4.96, 19.362], [2.509, 2.18, 24.314], [4.33, 2.092, 20.556], [2.507, 5.956, 22.929], [0.146, 3.335, 16.133], [4.195, 7.304, 20.686], [9.176, 8.898, 17.062], [7.758, 1.03, 24.75], [9.51, 7.422, 24.324], [0.758, 8.717, 24.7], [6.01, 7.424, 24.326], [4.391, 4.572, 21.031], [7.753, 8.716, 24.701], [9.477, 1.66, 19.163], [2.314, 6.792, 15.391], [6.639, 4.352, 13.314], [7.812, 0.007, 17.282], [6.471, 1.644, 16.58], [5.905, 9.942, 19.173], [1.85, 7.164, 17.041], [2.669, 6.922, 12.377], [5.122, 3.456, 15.824], [2.438, 8.509, 20.585], [2.558, 10.013, 18.996], [5.956, 4.743, 15.014], [4.058, 7.51, 14.283], [3.534, 6.999, 17.807], [7.662, 1.544, 14.736], [0.68, 1.681, 15.871], [9.546, 5.263, 16.058], [0.783, 5.739, 17.36], [10.354, 1.107, 14.496], [2.452, 1.396, 15.624], [9.111, 0.205, 12.451], [7.498, 4.519, 15.944], [0.665, 8.49, 16.661], [5.976, 4.583, 18.891], [8.572, 6.938, 17.292], [8.44, 0.096, 13.988], [6.346, 1.937, 18.71]]}, "structure_after_r2SCAN": {"cell_angstrom": [10.5, 10.5, 30.0], "elements": "O Si O O O O Si O O O Si O O O Si O O Si O Si O Si O O O Si O Si Si O Si Si O O O O Si O O O O O Si O O O O O Si Si Si Si O O O O O O O O Si O O Si Si Si O O Si O Si O O Hf O Hf Hf Hf Hf O Hf O Hf Hf O O Hf O Hf O Hf O Hf O O Hf O O O Hf O Hf O O O O O O O O O O Hf O O O O O O O O O O O Hf Hf Hf O Hf O O Hf O O O O Hf O Hf O Hf O O O O O O Yb O Mo O O Yb O Mo Yb O O Mo Yb O O O O O O O O Mo O", "tags": "01010000100110100100010101110100001000111101111011010101101111101001001111221122122112121211222211111221222112212122211112221221111212111222212111111111111111111111111111", "positions_angstrom": [[2.121, 7.28, 5.25], [5.975, 8.406, 9.932], [10.264, 1.556, 7.985], [4.543, 1.357, 14.321], [2.691, 8.242, 7.74], [8.355, 8.876, 6.805], [4.831, 10.38, 6.134], [0.05, 10.174, 6.024], [6.872, 9.692, 13.597], [6.27, 8.581, 8.373], [0.687, 0.964, 6.762], [0.1, 7.588, 12.141], [1.602, 2.658, 9.872], [10.127, 7.461, 5.621], [1.505, 7.783, 11.414], [0.096, 8.623, 8.037], [5.405, 4.219, 6.4], [5.646, 5.533, 10.163], [1.073, 3.748, 7.59], [0.381, 2.865, 8.744], [3.674, 9.359, 5.556], [9.487, 3.713, 11.292], [3.021, 3.514, 5.727], [6.434, 6.909, 10.366], [0.8, 4.905, 5.266], [3.634, 0.61, 15.483], [5.523, 2.302, 12.076], [4.288, 1.473, 12.71], [0.868, 6.426, 5.834], [6.508, 4.255, 10.585], [1.425, 3.586, 6.015], [3.498, 0.993, 8.356], [4.831, 1.484, 5.66], [4.603, 10.494, 7.726], [4.386, 8.693, 10.172], [6.742, 6.724, 6.643], [9.913, 8.779, 6.575], [4.023, 2.496, 7.959], [3.369, 0.635, 9.9], [2.155, 4.535, 11.842], [6.802, 9.261, 11.029], [9.369, 5.289, 11.676], [6.857, 8.356, 6.887], [1.444, 7.214, 9.896], [4.303, 5.485, 11.006], [9.714, 3.563, 9.664], [8.066, 7.49, 12.612], [1.055, 6.288, 7.453], [3.335, 5.541, 12.268], [9.411, 6.594, 12.677], [1.317, 7.613, 8.343], [6.788, 8.467, 12.483], [0.813, 2.128, 5.612], [9.628, 6.111, 14.189], [2.126, 0.716, 7.504], [4.256, 10.441, 12.192], [2.842, 2.109, 12.284], [6.137, 9.443, 5.891], [8.18, 2.925, 11.855], [5.411, 7.763, 12.828], [3.519, 9.854, 10.878], [0.229, 2.946, 12.026], [4.038, 5.4, 13.706], [5.452, 5.758, 7.013], [6.665, 3.443, 11.971], [3.242, 7.932, 6.222], [4.287, 6.706, 6.407], [2.044, 9.313, 11.295], [4.372, 2.923, 6.416], [5.309, 5.519, 8.62], [1.753, 3.011, 11.471], [5.499, 6.559, 15.508], [4.013, 10.364, 20.939], [5.86, 3.657, 20.38], [2.276, 3.878, 22.598], [4.026, 5.292, 23.083], [4.174, 6.289, 19.203], [9.492, 8.936, 20.63], [4.026, 10.54, 23.097], [5.78, 6.404, 22.803], [5.592, 9.053, 20.526], [9.274, 3.875, 22.602], [0.526, 5.29, 23.083], [0.37, 6.309, 19.483], [4.366, 1.016, 16.888], [2.275, 1.152, 22.801], [2.335, 3.707, 20.432], [4.024, 9.166, 24.569], [7.546, 6.155, 18.894], [7.522, 3.917, 24.556], [3.962, 1.063, 19.04], [3.487, 9.559, 15.229], [9.276, 2.624, 24.185], [2.275, 9.126, 22.613], [4.022, 3.92, 24.554], [0.527, 10.538, 23.097], [0.114, 1.011, 17.126], [1.448, 7.881, 18.804], [8.946, 7.278, 19.736], [0.629, 1.159, 19.232], [0.471, 10.386, 20.906], [7.528, 5.29, 23.087], [0.525, 6.724, 24.614], [6.172, 7.517, 19.357], [4.026, 1.481, 24.614], [5.773, 3.88, 22.599], [5.773, 9.128, 22.614], [9.363, 9.961, 18.875], [7.52, 5.043, 20.802], [0.526, 1.48, 24.615], [0.528, 3.919, 24.554], [0.517, 7.684, 21.021], [2.276, 7.871, 24.193], [0.583, 2.561, 20.695], [7.531, 6.724, 24.617], [9.276, 1.147, 22.806], [5.778, 1.153, 22.803], [0.422, 4.969, 20.969], [9.058, 9.638, 15.081], [7.47, 2.426, 20.759], [9.259, 4.888, 18.798], [9.277, 6.402, 22.799], [9.274, 9.124, 22.612], [4.026, 6.725, 24.613], [7.562, 0.922, 19.222], [7.524, 10.538, 23.099], [5.776, 2.628, 24.184], [2.225, 2.428, 18.815], [9.238, 3.573, 20.457], [7.562, 10.003, 20.87], [2.304, 5.322, 19.243], [2.277, 2.629, 24.183], [4.138, 2.55, 20.421], [2.274, 6.404, 22.798], [0.15, 3.683, 16.019], [3.968, 7.776, 20.468], [8.959, 9.211, 17.008], [7.526, 1.479, 24.619], [9.277, 7.87, 24.193], [0.526, 9.166, 24.569], [5.778, 7.873, 24.194], [4.17, 5.02, 20.918], [7.521, 9.164, 24.57], [9.258, 2.084, 19.054], [2.058, 7.152, 15.175], [6.512, 4.449, 13.25], [7.607, 0.349, 17.195], [6.268, 1.976, 16.442], [5.682, 10.377, 19.074], [1.684, 7.483, 16.866], [2.657, 7.046, 12.335], [4.896, 3.704, 15.76], [2.221, 8.978, 20.47], [2.319, 10.453, 18.881], [5.814, 4.924, 14.929], [4.01, 7.683, 14.328], [3.446, 7.158, 17.469], [7.402, 1.734, 14.566], [0.55, 1.996, 15.743], [9.342, 5.473, 16.069], [0.585, 6.102, 17.249], [10.061, 1.468, 14.45], [2.271, 1.53, 15.385], [8.985, 0.354, 12.372], [7.355, 4.569, 15.859], [0.444, 8.808, 16.67], [5.761, 5.024, 18.795], [8.338, 7.245, 17.161], [8.295, 0.315, 13.907], [6.155, 2.352, 18.569]]}, "run_times": ["melt and quench of 2 cells with the learned potential PET-MAD, 64 runs (170 atoms): 2,215 to 4,688 s each on 4 vCPUs (AMD EPYC, Intel Xeon).", "r²SCAN relaxation in VASP, 128 runs (170 atoms): 1,305 to 7,396 s each on 16 vCPUs (AMD EPYC, Intel Xeon).", "HSE06 single point in VASP, 4 runs (170 atoms): 1,923 to 3,424 s each on 16 vCPUs (AMD EPYC, Intel Xeon)."]}